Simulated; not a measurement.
{"formula": "ScZr4Cu", "space_group": "P4/mmm", "property": "orbital make-up of the electronic states", "method": {"name": "r²SCAN, with Löwdin's projections of the states", "program": "our DFT code", "known_error": "In our tests on 61 crystals, our DFT code and VASP agreed within 0.05 eV on a centre and 1 point on a share nine times in ten, but another choice of orbitals often changes a share by 10 to 60% of itself, and typically moves a centre by 0.1 eV, or by 0.3 for an early metal's d and 0.7 for a metal's p."}, "notes": ["Our DFT code projects the states on free atoms' orbitals, made orthogonal by Löwdin's method, and our own script averages over energy, so counts and shares are approximate.", "A shell's centre is the mean energy of the middle 80% of its filled states, over all its element's atoms, and its marks are the means around their 10% and 90% points. Its count includes its share of the bonds, so a formally empty shell has one too.", "Energies are from the Fermi level, and states are counted down to −12 eV, or −17 for Sc 3d and Zr 4d. A shell may have gaps between its marks, so its centre is a mean and needn't be a level. Weight in a distant band can pull a mark far out, and the centre too.", "Densities of states are of both spins, and are converged to about 5%, except beside narrow peaks and in dips. Those at the Fermi level are averaged over about 0.1 eV, so beside a steep edge they take in its tail.", "The rest of the states lies in shells that aren't named, such as most elements' outer s, or in no orbital, as between the atoms. Most metals' empty p shells aren't projected on, so their neighbours' counts and shares take in part of that weight.", "The d shell of Sc is wide enough to take in part of the neighbours' states, so its weight in the filled states and at the Fermi level can be too high."], "caution": "The crystal's structure or ground state is in some doubt; see the notes after the results.", "values": {"filled_shells": {"Sc 3d": {"electrons_per_atom": 1.8, "centre_eV": -1.07, "lower_mark_eV": -2.4, "upper_mark_eV": -0.2}, "Zr 4d": {"electrons_per_atom": 3.2, "centre_eV": -1.5, "lower_mark_eV": -3.4, "upper_mark_eV": -0.4}, "Cu 3d": {"electrons_per_atom": 9.7, "centre_eV": -3.52, "lower_mark_eV": -4.0, "upper_mark_eV": -2.6}}, "states_at_the_fermi_level_per_eV_per_atom": 0.99, "mean_states_per_eV_per_atom_in_ranges_from_the_fermi_level": {"−1.5 to 0 eV": 1.08, "−0.3 to 0 eV": 0.84, "0 to 0.3 eV": 1.24, "0 to 1.5 eV": 1.21}, "shares_at_the_fermi_level_percent": {"Zr 4d": 61, "Sc 3d": 20, "Cu 3d": 2, "the rest": 17}, "states_at_the_fermi_level_per_eV_per_atom_of_its_element": {"Sc 3d": 1.17, "Zr 4d": 0.91, "Cu 3d": 0.11}}, "structure": {"cell": {"a": 3.209, "c": 12.583}, "sites": [["Sc", "1a", 0, 0, 0], ["Zr", "2g", 0, 0, 0.364], ["Zr", "2h", 0.5, 0.5, 0.1901], ["Cu", "1d", 0.5, 0.5, 0.5]], "relaxed_in": "r²SCAN", "starting_structure": "a calculated one from the Alexandria database"}, "ground_state": {"method": "r²SCAN", "program": "our DFT code", "energy_above_hull_meV_per_atom": 67, "magnetic_order": "antiferromagnetic", "kind_of_order_is_decided_in_this_method": false}, "notes_on_the_results": {"notes": ["Within 1.5 eV of the Fermi level the density of states, per eV and atom and averaged over about 0.1 eV, is highest (1.58) at −0.80 eV. It stays above half of that from −2.58 to −0.58 eV, which reaches beyond those 1.5 eV. Within 1.5 eV of the Fermi level it is lowest (0.74) at −0.55 eV.", "The remaining notes are on the crystal's structure and ground state.", "The magnetic order is undecided, since the lowest states are too close to rank with confidence. DFT often gives a metal weak moments that the real one lacks, so this one's may not be real."]}, "run_times": {"this_property": ["Our DFT code, r²SCAN single point with density of states (12 atoms, 363 k-points, 1,200-point k-mesh for the density of states, spin-polarised): 38 s on 16 vCPUs (AMD EPYC)."]}}